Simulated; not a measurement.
{"material": "amorphous Co₇₀Hf₁₅Si₁₅", "nominal_atomic_percent": {"Co": 70.0, "Hf": 15.0, "Si": 15.0}, "how_its_cells_were_made": "The learned potential PET-OMat-S 1.0 cooled 4 melts of about 100 atoms (starting temperature 2200 to 2300 K) at 24 to 25 K/ps, with its pressure corrected to DFT's, to 45% of their starting temperature, and then to 300 K in a few ps. VASP, in r²SCAN at one k-point, with collinear spin from a ferromagnetic start, then relaxed each glass's atoms and volume at 0 K. So fast a quench leaves more disorder than a real glass has, and the composition may really crystallise or unmix.", "cell": "Number 3 of 4. One cell's values scatter about the glass's.", "atoms_in_the_cell": {"Co": 70, "Hf": 15, "Si": 15}, "structure": {"method": "A learned potential's quench, relaxed in r²SCAN by VASP.", "cubic_cell_side_angstrom": 10.732, "positions_angstrom": {"Co": [[6.52, 5.76, 3.51], [5.28, 0.82, 2.86], [0.73, 10.0, 2.38], [0.32, 9.69, 10.5], [1.76, 3.7, 6.21], [5.97, 0.76, 9.41], [7.07, 8.71, 6.73], [2.9, 7.03, 7.19], [5.06, 10.44, 7.32], [8.07, 4.56, 0.45], [2.55, 9.56, 7.04], [7.64, 1.12, 3.02], [8.22, 4.96, 4.85], [2.19, 8.36, 9.36], [4.87, 1.98, 4.85], [0.73, 4.57, 9.72], [9.91, 1.22, 3.81], [5.61, 7.05, 7.93], [7.37, 0.18, 7.32], [2.26, 1.05, 0.97], [4.37, 5.42, 2.03], [2.33, 9.26, 0.68], [7.35, 2.3, 0.76], [6.91, 8.25, 0.44], [10.7, 3.01, 8.14], [1.82, 6.17, 0.6], [0.72, 5.46, 7.33], [8.91, 7.91, 4.94], [3.59, 1.42, 7.0], [6.0, 4.11, 5.22], [0.36, 5.82, 2.72], [6.72, 6.52, 5.79], [4.67, 9.28, 3.66], [5.98, 2.01, 7.03], [7.15, 9.57, 2.68], [9.13, 5.0, 8.92], [4.4, 6.67, 4.29], [2.92, 10.7, 3.03], [5.85, 3.96, 10.59], [1.32, 1.23, 7.29], [2.47, 1.89, 4.89], [0.96, 3.51, 1.49], [9.4, 8.91, 7.07], [9.6, 4.05, 6.46], [9.63, 0.69, 7.08], [8.41, 10.28, 5.22], [0.8, 3.67, 4.04], [0.33, 7.94, 3.86], [3.35, 2.62, 2.68], [3.65, 10.6, 5.26], [4.43, 5.01, 8.62], [3.71, 4.22, 4.45], [9.15, 9.07, 1.07], [4.87, 1.72, 0.54], [0.63, 7.72, 6.37], [2.05, 5.98, 4.96], [10.55, 0.89, 9.28], [9.17, 6.43, 6.78], [4.78, 8.4, 6.0], [6.66, 5.88, 9.69], [6.11, 10.63, 5.08], [2.46, 3.29, 8.42], [4.1, 3.57, 6.66], [6.15, 9.15, 9.19], [2.61, 8.38, 4.99], [7.17, 0.02, 0.65], [9.75, 3.16, 10.62], [0.52, 9.75, 8.1], [5.54, 7.65, 2.27], [8.66, 6.88, 10.65]], "Hf": [[8.62, 6.95, 2.57], [7.9, 2.24, 5.36], [6.91, 4.6, 7.48], [8.18, 2.19, 8.9], [9.22, 3.66, 2.71], [4.75, 9.85, 0.95], [3.29, 3.84, 0.2], [10.64, 7.22, 9.16], [2.94, 0.38, 9.31], [9.78, 0.96, 1.11], [5.96, 3.4, 2.69], [2.79, 7.69, 2.56], [0.72, 10.27, 5.22], [4.37, 6.98, 10.51], [8.64, 9.82, 9.38]], "Si": [[6.58, 8.19, 4.36], [6.46, 5.88, 1.22], [1.17, 1.61, 2.91], [9.41, 9.7, 3.27], [7.89, 7.29, 8.44], [10.44, 5.82, 4.92], [2.39, 5.82, 9.05], [4.57, 5.75, 6.34], [4.13, 8.66, 8.35], [10.25, 5.37, 0.68], [1.15, 2.37, 10.19], [4.78, 2.73, 8.87], [2.35, 4.88, 2.69], [0.0, 2.22, 5.68], [0.31, 7.82, 1.36]]}}, "density": {"method": "The volume that VASP's r²SCAN gave after the learned potential's quench.", "known_error": "Against 31 measured amorphous metals it was 3% high on average, and its root-mean-square error in a change was 9%.", "g_per_cm3": 9.7}}